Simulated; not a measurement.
{"fragment": "W(C2H5)", "formula": "WC2H5", "face": "W(110)", "about": "Part of a network of reactions for the thermal atomic layer deposition of W on itself. The slab was cut from the crystal at rev-vdW-DF2's lattice (a = 3.172 Å), and is 6.7 Å thick, with its lowest 50% of atoms held. In rev-vdW-DF2's tests of this slab with Cl, CO and an adatom, a finer k-mesh than the energies' moved an energy of adsorption by up to 0.04 eV (2.1%), a wider cell (where the site was the same) by 0.010 eV (0.5%), and more held layers by 0.02 eV (0.8%), where the percentages are of those energies' mean size.", "method": "Plane-wave PAW DFT. rev-vdW-DF2 made the structures and vibrations, from starts that learned potentials proposed, and r²SCAN+rVV10, optB88-vdW and RPBE are single points on those structures. optB88-vdW is close kin to rev-vdW-DF2, so their agreement shows little, and RPBE has no dispersion, so it binds large fragments too weakly. A star marks what is adsorbed. Each fragment is alone in its cell on a clean face, where a film that grows is crowded and rough. Energies are electronic, with no zero-point energy unless they say so. The slab is W64, with its lowest 32 atoms held, in a cell of 1.14 nm² by 25 Å, with a dipole correction. Its k-mesh is 3×3 for structures and 3×3 for energies, which are extrapolated from a Gaussian smearing of 0.2 eV. Each energy had a search for lower electronic states. rev-vdW-DF2's also tested for a magnet, and the other methods have spin only where it found one. Free molecules and solids were relaxed in rev-vdW-DF2 too, in cells and meshes of their own, and each method has one cutoff for them and the slab. Atoms count as bonded within 1.22 times the sum of their covalent radii plus 0.1 Å, and hollows of different stacking aren't told apart. Wavenumbers are with the slab held still, so by the reduced mass the stretch of a bond to one of its atoms is too low, by up to about half where that atom is much the lighter.", "search": "The learned potential PET-MAD relaxed 112 starts, which were made by docking it at random sites. It then tried 64 changes to the lowest. Another learned potential relaxed 144 more starts. DFT relaxed 5 of the proposed structures.", "known_errors": ["Against 9 binding energies of H, O and small molecules on Ru, Rh and Ir, derived from measurements, the mean absolute error was 0.33 eV (29% of the mean size) in rev-vdW-DF2, 0.49 (43%) in r²SCAN+rVV10, 0.33 (29%) in optB88-vdW and 0.29 (25%) in RPBE. In rev-vdW-DF2, all of them were too strong. RPBE's error is mostly that of NH₃ and two alkanes, which it binds too weakly or not at all. In rev-vdW-DF2, 7 differences between them of over 0.2 eV (0.61 on average) were 25% off, and 100% had the right sign. So rev-vdW-DF2 missed our pass mark (0.2 eV and 25%, with differences under 50% off and 85% right in sign). Trends between faces are barely tested. No measured case had a halogen, a precursor or a large ligand, or was on Mo or a compound.", "In all 26 whole reactions that were checked against tabulated enthalpies (of metal halides, carbonyls and RuO₄), all four methods put the way from the gaseous precursor to the film too far uphill, by a mean 1.6 to 1.9 eV a molecule (47% to 57% of the mean size). Their spread doesn't show this error, and how it's shared among the steps is unknown.", "A random 75 early fragments were searched again, about three times as hard and from another seed. In rev-vdW-DF2 that found a state over 0.1 eV lower (3% of a mean formation energy) in 6 of them, by at most 0.8 eV. The larger ones among them had had about 50 to 65 starts on PET-MAD, where later ones have 112."], "first_starts_that_became_something_else_on_PET-MAD": {"W* + C2H5*": 2}, "formation_energy_eV": {"reaction": "W(solid) + 2 CH4(g) → W(C2H5)* + 1.5 H2(g)", "rev-vdW-DF2": 1.96, "r²SCAN+rVV10": 2.01, "optB88-vdW": 1.94, "RPBE": 2.63, "range": "0.69 eV, 32% of their mean size (0.07 eV without RPBE)", "signs": "agree"}, "in_rev-vdW-DF2": {"bonded": "W to 4 W; C to 1 W; H to 1 W", "bonds_to_the_slab_Å": {"W1–W(s)": [2.46, 2.54, 2.85, 2.87], "C2–W(s)": [2.43], "H4–W(s)": [2.11]}, "own_bonds_Å": {"W1–C2": 2.15, "C2–H3": 1.1, "C2–H4": 1.15, "W1–C5": 2.66, "C2–C5": 1.52, "C5–H6": 1.1, "C5–H7": 1.13, "C5–H8": 1.1}, "bader_charge_e": -0.22, "bader_charges_e": {"W1": 0.17, "C2": -0.43, "H3": 0.03, "H4": -0.0, "C5": -0.02, "H6": 0.03, "H7": -0.04, "H8": 0.04}, "work_function_eV": {"clean": 5.02, "with_it": 4.17}, "d_band_centre_of_the_bonded_atoms_when_clean_eV": 0.0, "largest_move_of_a_slab_atom_Å": 0.16, "wavenumbers_cm-1": "67 84 93 120 170 198 225 285 424 554 873 926 971 1110 1166 1318 1362 1373 1432 2437 2645 2932 2947 3015", "poses_and_their_eV_above_it_on_the_structures_mesh": [["W to 4 W; C to 1 W; H to 1 W", 0.0], ["W to 4 W", 0.12], ["W to 4 W", 0.15]], "structure_Å": "W1 0.00 0.00 1.92; C2 -1.74 1.09 2.58; H3 -2.30 0.29 3.09; H4 -2.56 1.74 2.10; C5 -0.89 1.93 3.52; H6 -1.28 1.93 4.55; H7 0.17 1.56 3.61; H8 -0.78 2.96 3.15; W(s) 1.71 -1.33 0.06; W(s) 0.86 1.31 0.01; W(s) -1.02 -1.36 0.03; W(s) -1.90 1.25 0.16"}, "run_times": ["a search for a fragment's poses with the learned potential PET-MAD (72 atoms): 228 s on 16 vCPUs (AMD EPYC).", "relaxations with a learned potential, and not DFT (72 atoms): 27 s on one shared H100.", "rev-vdW-DF2 relaxation of a slab, 6 runs (64 to 72 atoms): 78 to 1,234 s each on 16 vCPUs (AMD EPYC, Intel Xeon).", "rev-vdW-DF2 single point on a slab, with a search for lower electronic states, 3 runs (64 to 72 atoms): 122 to 394 s each on 16 vCPUs (AMD EPYC, Intel Xeon).", "r²SCAN+rVV10 single point on a slab, with a search for lower electronic states, 2 runs (64 to 72 atoms): 151 to 665 s each on 16 vCPUs (AMD EPYC, Intel Xeon).", "optB88-vdW single point on a slab, with a search for lower electronic states, 2 runs (64 to 72 atoms): 45 to 68 s each on 16 vCPUs (AMD EPYC).", "RPBE single point on a slab, with a search for lower electronic states, 2 runs (64 to 72 atoms): 29 to 123 s each on 16 vCPUs (AMD EPYC, Intel Xeon).", "rev-vdW-DF2 force constants of an adsorbate by finite differences in the DFT code, 2 runs (72 atoms): 910 to 2,772 s each on 16 vCPUs (AMD EPYC, Intel Xeon)."]}